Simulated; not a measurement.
{"formula": "TiP2S6", "space_group": "Fdd2", "property": "orbital make-up of the electronic states", "method": {"name": "r²SCAN, with Löwdin's projections of the states", "program": "our DFT code", "known_error": "In our tests on 61 crystals, our DFT code and VASP agreed within 0.05 eV on a centre and 1 point on a share nine times in ten, but another choice of orbitals often changes a share by 10 to 60% of itself, and typically moves a centre by 0.1 eV, or by 0.3 for an early metal's d and 0.7 for a metal's p."}, "notes": ["Our DFT code projects the states on free atoms' orbitals, made orthogonal by Löwdin's method, and our own script averages over energy, so counts and shares are approximate.", "A shell's centre is the mean energy of the middle 80% of its filled states, over all its element's atoms, and its marks are the means around their 10% and 90% points. Its count includes its share of the bonds, so a formally empty shell has one too.", "Energies are from the valence-band top, and states are counted down to −17 eV. A shell may have gaps between its marks, so its centre is a mean and needn't be a level. Weight in a distant band can pull a mark far out, and the centre too.", "The shares of the highest filled and the lowest empty state are means over any states that are degenerate with them. Those within 0.3 eV can differ, since a flatter band nearby can outweigh that state.", "The rest of the states lies in shells that aren't named, such as most elements' outer s, or in no orbital, as between the atoms. Most metals' empty p shells aren't projected on, so their neighbours' counts and shares take in part of that weight.", "The remaining notes are on the crystal's structure and ground state.", "The gap in r²SCAN is typically 20 to 30% too narrow, by our tests."], "caution": "The crystal's structure or ground state is in some doubt; see the notes after the results.", "structure": {"cell": {"a": 7.948, "b": 11.274, "c": 21.169}, "sites": [["Ti", "8a", 0, 0, 0], ["P", "16b", 0.1087, 0.0625, 0.1635], ["S", "16b", 0.0188, 0.2292, 0.1739], ["S", "16b", 0.0308, 0.2723, 0.3294], ["S", "16b", 0.0159, 0.2159, 0.9865]], "relaxed_in": "r²SCAN", "starting_structure": "a measured one from the Crystallography Open Database"}, "values": {"filled_shells": {"Ti 3d": {"electrons_per_atom": 2.6, "centre_eV": -2.38, "lower_mark_eV": null, "upper_mark_eV": -0.9}, "P 3p": {"electrons_per_atom": 2.9, "centre_eV": null, "lower_mark_eV": null, "upper_mark_eV": -2.9}, "S 3p": {"electrons_per_atom": 4.5, "centre_eV": -2.24, "lower_mark_eV": -5.6, "upper_mark_eV": -0.5}}, "shares_within_0.3_eV_of_the_valence_band_top_percent": {"S 3p": 89, "P 3p": 4, "Ti 3d": 2, "the rest": 4}, "shares_within_0.3_eV_of_the_conduction_band_bottom_percent": {"Ti 3d": 76, "S 3p": 16, "P 3p": 3, "the rest": 5}, "shares_of_the_highest_filled_state_percent": {"S 3p": 91, "P 3p": 4, "Ti 3d": 1, "the rest": 4}, "shares_of_the_lowest_empty_state_percent": {"Ti 3d": 78, "S 3p": 13, "P 3p": 3, "the rest": 7}}, "ground_state": {"method": "r²SCAN", "program": "our DFT code", "energy_above_hull_meV_per_atom": 0, "magnetic_order": "none"}, "notes_on_the_results": {"notes": ["Part of P 3p lies far down, among the s bands, which pull its lower mark down to −12.9 eV, and can pull its centre too, which comes out at −7.10 eV, so neither is given as a value.", "Part of Ti 3d lies far down, among the s bands, which pull its lower mark down to −7.4 eV, so that isn't given as a value.", "The remaining notes are on the crystal's structure and ground state.", "Its volume ends 9% larger and its cell's a ends 7% longer than in the measured structure from which it began, which is beyond the usual error."]}, "run_times": {"this_property": ["Our DFT code, r²SCAN single point with density of states (18 atoms, 4×4×4 k-mesh, 9×9×9 k-mesh for the density of states): 40 s on 16 vCPUs (AMD EPYC)."]}}